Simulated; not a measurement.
{"formula": "V4WAl", "space_group": "Cmmm", "property": "magnetic moments under pressure", "method": {"name": "r²SCAN, from cells of slightly less and more volume with the shape and atoms relaxed, at 0 K", "program": "dft", "known_error": "In our tests of r²SCAN on three strongly magnetic metals, the net moment's fall with pressure was within 12% of the measured one in two of them, but three times too small in YFe₂, and in 29 crystals whose d ln m/d ln V was 1 or more, another meta-GGA found no magnetic order in half, and typically differed by a factor of two in the rest."}, "notes": ["The values leave out spin–orbit coupling."], "caution": "The crystal's structure or ground state is in some doubt; see the notes after the results.", "structure": {"cell": {"a": 4.294, "b": 9.068, "c": 4.335}, "sites": [["V", "4i", 0, 0.3291, 0], ["V", "4j", 0, 0.1754, 0.5], ["W", "2a", 0, 0, 0], ["Al", "2c", 0.5, 0, 0.5]], "relaxed_in": "r²SCAN", "starting_structure": "a calculated one from the Alexandria database"}, "values": {"log_moment_slope_with_log_volume": 8.67, "hydrostatic_bulk_modulus_GPa": 177}, "ground_state": {"method": "r²SCAN", "program": "dft", "energy_above_hull_meV_per_atom": 93, "magnetic_order": "antiferromagnetic", "kind_of_order_is_decided_in_this_method": false}, "notes_on_the_results": {"notes": ["With 2% less and more volume (steps of 0.02 in ln V), and the shape and atoms relaxed, in the same magnetic order, the pressure changes by +3.72 and −3.37 GPa, which is a bulk modulus of 177 GPa. Each 1% of volume changes a by 0.30%, b by 0.38% and c by 0.31%.", "The integral of the spin density's size, which is 0.49 μB per atom, changes by −17.53% when squeezed and by +17.16% when stretched, so d ln m/d ln V is 8.67.", "The remaining notes are on the crystal's structure and ground state.", "The magnetic order is undecided, since the lowest states are too close to rank with confidence. DFT often gives a metal weak moments that the real one lacks, so this one's may not be real.", "In its magnetic order, a distortion strains the crystal by up to 0.3% and shifts atoms by up to 0.02 Å, which is averaged out in the structure that is given."]}, "run_times": {"this_property": ["r²SCAN relaxation in a fixed cell, 9 runs (12 atoms, 540 k-points, spin-polarised): from 25 s (3 steps) to 83 s (4 steps) on 16 vCPUs, summing to 7.1 min."]}}